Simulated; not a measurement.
{"formula": "CsHSO4", "space_group": "P2_1/c", "property": "phonon spectrum", "method": {"name": "harmonic phonons by finite displacements in r²SCAN", "program": "The DFT code for the forces and phonopy 4.13 for the interpolation, with our own scripts for the force constants and sums", "known_error": "In our tests of r²SCAN on insulators without moments, the highest optical frequency at Γ, without any longitudinal shift, was typically 1.3% from the measured one (91 crystals) and the entropy at 298 K 1.2% (62), with nine in ten within about 6 and 4%, but one soft polar mode was 30% too low."}, "notes": ["The force constants are from frozen waves at 8 distinct wavevectors, on a superlattice that is at least 15 Å across.", "The LO–TO splitting is from Born charges and ε∞ found by perturbation theory with r²SCAN.", "The optical frequencies at Γ are without the shift of the longitudinal modes.", "The sums over the modes are given whether or not the crystal survives to each temperature, and leave out anharmonicity and thermal expansion.", "An instability between the calculated wavevectors could be missed, as could a weak one to a uniform strain.", "The Debye temperature is that of a Debye spectrum with the same mean frequency, and can lie far from the usual one, which rests on the sound waves.", "The dispersion's lines are in the reciprocal axes of the conventional cell, and run from Γ up to the wave that doubles the primitive cell. A point with * is interpolated, which is least sure for the lowest branches, and can make a real mode imaginary. At ζ = 0 the longitudinal modes have their shift for that direction.", "Wavevectors q are in the reciprocal axes of the conventional cell.", "The remaining notes are on the crystal's structure and ground state.", "The gap in r²SCAN is typically 20 to 30% too narrow, by our tests."], "caution": "Some of these results are doubtful; see the notes after them.", "values": {"has_imaginary_modes": null, "highest_frequency_cm-1": 2988, "optical_frequencies_at_gamma_cm-1": [40, 43, 44, 47, 47, 49, 51, 55, 56, 58, 60, 63, 66, 76, 78, 79, 81, 83, 91, 91, 94, 94, 95, 100, 101, 108, 116, 130, 133, 189, 190, 200, 200, 414, 416, 417, 417, 428, 431, 452, 461, 564, 566, 568, 570, 570, 571, 582, 582, 590, 592, 594, 596, 834, 841, 845, 852, 899, 906, 907, 909, 1011, 1012, 1058, 1072, 1165, 1169, 1181, 1197, 1229, 1235, 1244, 1246, 1341, 1346, 1348, 1353, 2864, 2866, 2959, 2964], "highest_longitudinal_frequency_at_gamma_cm-1": 2988, "frequencies_at_zone_boundary_cm-1": {"q = (1/2, 0, 0)": [17, 25, 39, 39, 46, 48, 48, 49, 54, 56, 57, 59, 62, 67, 67, 69, 76, 79, 81, 84, 86, 87, 90, 93, 94, 99, 101, 103, 111, 112, 130, 132, 188, 190, 200, 201, 414, 415, 416, 418, 428, 430, 452, 456, 566, 566, 568, 569, 569, 572, 583, 584, 592, 594, 598, 599, 832, 841, 847, 857, 901, 905, 908, 916, 1011, 1012, 1057, 1074, 1167, 1168, 1209, 1215, 1234, 1236, 1242, 1246, 1341, 1347, 1349, 1354, 2864, 2867, 2956, 2964], "q = (0, 1/2, 0)": [27, 27, 36, 36, 45, 45, 49, 49, 53, 53, 55, 55, 63, 63, 70, 70, 76, 76, 86, 86, 87, 87, 89, 89, 96, 96, 109, 109, 112, 112, 134, 134, 189, 189, 200, 200, 416, 416, 417, 417, 429, 429, 458, 458, 566, 566, 569, 569, 571, 571, 583, 583, 592, 592, 595, 595, 839, 839, 849, 849, 903, 903, 907, 907, 1011, 1011, 1067, 1067, 1170, 1170, 1189, 1189, 1237, 1237, 1256, 1256, 1342, 1342, 1362, 1362, 2865, 2865, 2972, 2972], "q = (0, 1/2, 1/2)": [27, 27, 40, 40, 44, 44, 47, 47, 53, 53, 60, 60, 69, 69, 72, 72, 75, 75, 81, 81, 85, 85, 90, 90, 97, 97, 97, 97, 125, 125, 125, 125, 197, 197, 201, 201, 417, 417, 417, 417, 440, 440, 442, 442, 569, 569, 570, 570, 576, 576, 581, 581, 594, 594, 597, 597, 841, 841, 853, 853, 903, 903, 910, 910, 1037, 1037, 1047, 1047, 1172, 1172, 1188, 1188, 1240, 1240, 1254, 1254, 1347, 1347, 1350, 1350, 2923, 2923, 2929, 2929], "q = (0, 0, 1/2)": [29, 29, 35, 35, 40, 40, 44, 44, 53, 53, 56, 56, 60, 60, 69, 69, 74, 74, 81, 81, 85, 85, 90, 90, 96, 96, 101, 101, 121, 121, 126, 126, 197, 197, 206, 206, 416, 416, 418, 418, 441, 441, 443, 443, 568, 568, 571, 571, 576, 576, 581, 581, 594, 594, 597, 597, 840, 840, 857, 857, 902, 902, 914, 914, 1036, 1036, 1054, 1054, 1179, 1179, 1184, 1184, 1231, 1231, 1256, 1256, 1344, 1344, 1349, 1349, 2916, 2916, 2948, 2948], "q = (1/2, 1/2, 1/2)": [35, 35, 45, 45, 47, 47, 54, 54, 54, 54, 59, 59, 70, 70, 72, 72, 73, 73, 77, 77, 86, 86, 87, 87, 95, 95, 98, 98, 123, 123, 128, 128, 198, 198, 199, 199, 416, 416, 417, 417, 438, 438, 440, 440, 568, 568, 569, 569, 576, 576, 580, 580, 596, 596, 600, 600, 839, 839, 858, 858, 905, 905, 907, 907, 1037, 1037, 1046, 1046, 1179, 1179, 1187, 1187, 1242, 1242, 1249, 1249, 1345, 1345, 1353, 1353, 2915, 2915, 2929, 2929], "q = (1/2, 0, 1/2)": [36, 36, 42, 42, 43, 43, 51, 51, 57, 57, 61, 61, 67, 67, 69, 69, 70, 70, 77, 77, 85, 85, 87, 87, 94, 94, 101, 101, 122, 122, 124, 124, 198, 198, 202, 202, 416, 416, 417, 417, 438, 438, 441, 441, 568, 568, 570, 570, 576, 576, 579, 579, 596, 596, 600, 600, 837, 837, 864, 864, 903, 903, 910, 910, 1037, 1037, 1049, 1049, 1180, 1180, 1190, 1190, 1235, 1235, 1247, 1247, 1347, 1347, 1349, 1349, 2916, 2916, 2933, 2933], "q = (1/2, 1/2, 0)": [36, 36, 43, 43, 45, 45, 51, 51, 51, 51, 56, 56, 65, 65, 74, 74, 77, 77, 82, 82, 86, 86, 90, 90, 97, 97, 105, 105, 112, 112, 134, 134, 189, 189, 199, 199, 414, 414, 417, 417, 428, 428, 454, 454, 566, 566, 568, 568, 571, 571, 584, 584, 592, 592, 598, 598, 837, 837, 852, 852, 902, 902, 909, 909, 1011, 1011, 1065, 1065, 1166, 1166, 1202, 1202, 1238, 1238, 1253, 1253, 1343, 1343, 1358, 1358, 2865, 2865, 2964, 2964]}, "dispersion_cm-1": {"(ζ, 0, 0)": {"ζ = 0": [0, 0, 0, 40, 43, 45, 47, 47, 49, 51, 55, 57, 58, 60, 63, 66, 76, 78, 81, 81, 83, 91, 94, 94, 95, 100, 101, 108, 112, 125, 130, 133, 189, 190, 200, 200, 414, 416, 417, 417, 428, 431, 452, 461, 564, 567, 568, 570, 570, 571, 582, 582, 590, 594, 596, 600, 834, 844, 845, 852, 899, 907, 909, 917, 1011, 1012, 1058, 1072, 1165, 1169, 1197, 1228, 1229, 1235, 1244, 1246, 1341, 1348, 1350, 1353, 2864, 2867, 2959, 2964], "ζ = 1/4*": [11, 16, 36, 40, 42, 46, 48, 48, 51, 56, 56, 57, 59, 61, 65, 67, 75, 79, 80, 83, 84, 89, 91, 93, 95, 101, 101, 108, 110, 120, 130, 132, 188, 190, 200, 201, 414, 416, 417, 418, 428, 431, 452, 459, 565, 566, 568, 569, 569, 572, 582, 583, 591, 594, 597, 600, 833, 842, 846, 855, 900, 907, 908, 917, 1011, 1012, 1058, 1073, 1166, 1168, 1202, 1222, 1233, 1235, 1243, 1246, 1341, 1347, 1350, 1353, 2864, 2867, 2957, 2964], "ζ = 1/2": [17, 25, 39, 39, 46, 48, 48, 49, 54, 56, 57, 59, 62, 67, 67, 69, 76, 79, 81, 84, 86, 87, 90, 93, 94, 99, 101, 103, 111, 112, 130, 132, 188, 190, 200, 201, 414, 415, 416, 418, 428, 430, 452, 456, 566, 566, 568, 569, 569, 572, 583, 584, 592, 594, 598, 599, 832, 841, 847, 857, 901, 905, 908, 916, 1011, 1012, 1057, 1074, 1167, 1168, 1209, 1215, 1234, 1236, 1242, 1246, 1341, 1347, 1349, 1354, 2864, 2867, 2956, 2964]}, "(0, ζ, 0)": {"ζ = 0": [0, 0, 0, 40, 43, 45, 47, 48, 49, 51, 55, 56, 58, 60, 63, 67, 76, 79, 81, 81, 83, 91, 91, 94, 95, 100, 101, 108, 115, 116, 130, 139, 189, 190, 200, 206, 414, 416, 417, 418, 428, 431, 455, 461, 565, 566, 568, 570, 570, 571, 582, 583, 592, 592, 594, 596, 837, 841, 845, 852, 899, 906, 907, 909, 1011, 1012, 1064, 1072, 1169, 1172, 1181, 1197, 1229, 1244, 1246, 1261, 1341, 1346, 1353, 1367, 2864, 2866, 2959, 2988], "ζ = 1/4*": [15, 19, 30, 38, 42, 44, 47, 48, 50, 53, 55, 59, 61, 62, 67, 69, 74, 78, 83, 84, 85, 88, 90, 93, 94, 100, 103, 107, 115, 115, 131, 137, 189, 189, 200, 203, 415, 416, 417, 417, 428, 430, 456, 460, 565, 566, 568, 569, 571, 571, 583, 583, 592, 592, 594, 596, 837, 840, 846, 851, 900, 906, 906, 909, 1011, 1012, 1065, 1070, 1169, 1171, 1183, 1195, 1232, 1241, 1251, 1260, 1341, 1344, 1356, 1366, 2864, 2866, 2963, 2983], "ζ = 1/2": [27, 27, 36, 36, 45, 45, 49, 49, 53, 53, 55, 55, 63, 63, 70, 70, 76, 76, 86, 86, 87, 87, 89, 89, 96, 96, 109, 109, 112, 112, 134, 134, 189, 189, 200, 200, 416, 416, 417, 417, 429, 429, 458, 458, 566, 566, 569, 569, 571, 571, 583, 583, 592, 592, 595, 595, 839, 839, 849, 849, 903, 903, 907, 907, 1011, 1011, 1067, 1067, 1170, 1170, 1189, 1189, 1237, 1237, 1256, 1256, 1342, 1342, 1362, 1362, 2865, 2865, 2972, 2972]}, "(0, 0, ζ)": {"ζ = 0": [0, 0, 0, 40, 43, 45, 47, 47, 49, 51, 55, 58, 58, 60, 63, 66, 76, 78, 81, 83, 91, 91, 94, 94, 94, 95, 100, 102, 108, 117, 130, 133, 189, 200, 200, 211, 414, 417, 417, 419, 428, 431, 452, 461, 564, 568, 570, 570, 571, 578, 582, 582, 590, 594, 596, 598, 834, 845, 852, 863, 899, 907, 909, 912, 1012, 1043, 1058, 1072, 1165, 1169, 1193, 1197, 1229, 1235, 1244, 1266, 1341, 1346, 1348, 1353, 2864, 2933, 2959, 2964], "ζ = 1/4*": [15, 19, 29, 37, 42, 43, 44, 47, 48, 52, 54, 58, 59, 62, 63, 69, 76, 77, 81, 84, 84, 90, 90, 93, 94, 97, 100, 105, 112, 120, 127, 132, 192, 200, 203, 209, 415, 418, 418, 419, 432, 434, 449, 455, 566, 569, 570, 571, 572, 579, 581, 582, 592, 594, 595, 599, 836, 844, 854, 861, 900, 905, 911, 914, 1019, 1046, 1052, 1066, 1170, 1173, 1189, 1194, 1230, 1233, 1248, 1263, 1342, 1347, 1347, 1351, 2880, 2937, 2946, 2960], "ζ = 1/2": [29, 29, 35, 35, 40, 40, 44, 44, 53, 53, 56, 56, 60, 60, 69, 69, 74, 74, 81, 81, 85, 85, 90, 90, 96, 96, 101, 101, 121, 121, 126, 126, 197, 197, 206, 206, 416, 416, 418, 418, 441, 441, 443, 443, 568, 568, 571, 571, 576, 576, 581, 581, 594, 594, 597, 597, 840, 840, 857, 857, 902, 902, 914, 914, 1036, 1036, 1054, 1054, 1179, 1179, 1184, 1184, 1231, 1231, 1256, 1256, 1344, 1344, 1349, 1349, 2916, 2916, 2948, 2948]}}, "density_of_states": {"bin_width_cm-1": 200, "percent_of_modes": [41, 2, 23, 0, 10, 9, 10, 0, 0, 0, 0, 0, 0, 0, 5]}, "mean_frequency_cm-1": 613, "mean_frequency_by_element_cm-1": {"Cs": 57, "H": 1629, "S": 666, "O": 485}, "debye_temperature_of_the_mean_frequency_K": 1177, "widest_gap_cm-1": 1497, "branch_groups": [{"branches": 32, "range_cm-1": [0, 139], "kinetic_energy_percent": {"O": 51, "Cs": 37, "S": 11}}, {"branches": 4, "range_cm-1": [188, 212], "kinetic_energy_percent": {"O": 85, "S": 11}}, {"branches": 4, "range_cm-1": [414, 419], "kinetic_energy_percent": {"O": 97}}, {"branches": 4, "range_cm-1": [427, 461], "kinetic_energy_percent": {"O": 96}}, {"branches": 12, "range_cm-1": [564, 608], "kinetic_energy_percent": {"O": 77, "S": 21}}, {"branches": 4, "range_cm-1": [832, 876], "kinetic_energy_percent": {"O": 66, "S": 27}}, {"branches": 4, "range_cm-1": [899, 918], "kinetic_energy_percent": {"H": 88}}, {"branches": 4, "range_cm-1": [1011, 1074], "kinetic_energy_percent": {"O": 81, "S": 18}}, {"branches": 8, "range_cm-1": [1165, 1266], "kinetic_energy_percent": {"O": 53, "S": 38}}, {"branches": 4, "range_cm-1": [1341, 1367], "kinetic_energy_percent": {"H": 75, "S": 13, "O": 12}}, {"branches": 4, "range_cm-1": [2864, 2988], "kinetic_energy_percent": {"H": 93}}], "zero_point_energy_meV_per_atom": 114.1, "vibrational_free_energy_meV_per_atom": {"50 K": 113, "100 K": 109, "200 K": 94, "298 K": 73, "600 K": -22, "1000 K": -195}, "vibrational_entropy_J_per_K_mol_atoms": {"50 K": 4.9, "100 K": 10.5, "200 K": 18.1, "298 K": 23.6, "600 K": 36.0, "1000 K": 46.9}, "isochoric_heat_capacity_J_per_K_mol_atoms": {"50 K": 6.7, "100 K": 9.5, "200 K": 12.6, "298 K": 15.2, "600 K": 20.1, "1000 K": 22.5}, "isochoric_specific_heat_at_298_K_J_per_g_K": 0.464, "mean_on_site_force_constant_N_per_m": {"Cs": 30, "H": 206, "S": 1259, "O": 392}, "rms_displacement_along_one_axis_at_298_K_Å": null, "rms_displacement_along_one_axis_at_0_K_Å": null, "rms_displacement_by_axis_at_298_K_Å": null}, "structure": {"cell": {"a": 7.634, "b": 8.083, "c": 7.823, "beta": 105.03}, "sites": [["Cs", "4e", 0.2147, 0.1255, 0.1867], ["H", "4e", 0.3562, 0.6486, 0.9892], ["S", "4e", 0.2486, 0.638, 0.2184], ["O", "4e", 0.098, 0.7406, 0.1237], ["O", "4e", 0.1956, 0.0055, 0.8041], ["O", "4e", 0.3408, 0.5616, 0.0767], ["O", "4e", 0.3922, 0.7368, 0.3374]], "relaxed_in": "r²SCAN", "starting_structure": "a calculated one from the Materials Project"}, "ground_state": {"method": "r²SCAN", "program": "dft", "energy_above_hull_meV_per_atom": 0, "magnetic_order": "none"}, "notes_on_the_results": {"notes": ["The zone's boundary is listed only where a wave doubles the cell. The softest mode there has 59% of its kinetic energy on Cs, 27% on O and 13% on S, and moves the atoms mostly along c. O moves furthest.", "A mode at Γ or on the zone's boundary is too soft, beside the calculation's noise, to be sure of its frequency or that it's real, so the displacements are unsettled and may be far off, and the sums at 50 to 200 K are less sure than the rest."]}, "run_times": {"this_property": ["r²SCAN single point (28 atoms, 32 k-points): 31 s on 4 vCPUs (Intel Xeon).", "r²SCAN single point, 189 runs: from 8 s (28 atoms, 32 k-points) to 49 s (56 atoms, 16 k-points) on 16 vCPUs, summing to 54 min.", "r²SCAN DFPT permittivity and Born charges with their ground state (28 atoms, 3×3×3 k-mesh, further k-points of its own for the field's response): 21 s on 16 vCPUs (AMD EPYC).", "phonopy, phonon spectrum and thermal properties from given force constants (28 atoms): 7 s on 4 vCPUs (AMD EPYC).", "phonopy, phonon density of states from given force constants (28 atoms): 3 s on 4 vCPUs (AMD EPYC).", "phonopy, phonon dispersion from given force constants (28 atoms): 2 s on 4 vCPUs (AMD EPYC).", "Together these used 15 vCPU-hours."]}}